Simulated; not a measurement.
{"step": "Ni(CO)4* → Ni(CO)3* + CO*", "covered_by": "N(CH3)2*, 3 in the cell, or 2.6 a nm²", "face": "NiSi(111)", "about": "Part of a network of reactions for the thermal atomic layer deposition of NiSi on itself. The slab was cut from the crystal at rev-vdW-DF2's lattice (a = 5.156, b = 3.364, c = 5.600 Å), and is 8.2 Å thick, with its lowest 57% of atoms held and Ni and Si outermost. In rev-vdW-DF2 it had the lowest surface energy, by only 1 to 3%, of 39 endings of 9 low-index faces that aren't polar, each in its smallest cell, at chemical potentials midway between those of the film's equilibria with its two neighbouring solids. In rev-vdW-DF2's tests of this slab with Cl, CO and an adatom, a finer k-mesh than the energies' moved an energy of adsorption by up to 0.01 eV (0.8%), a wider cell (where the site was the same) by 0.009 eV (0.7%), and more held layers by 0.03 eV (2.3%), where the percentages are of those energies' mean size.", "method": "Plane-wave PAW DFT in our DFT code. rev-vdW-DF2 made the structures and vibrations, from starts that learned potentials proposed, and r²SCAN+rVV10, optB88-vdW and RPBE are single points on those structures. optB88-vdW is close kin to rev-vdW-DF2, so their agreement shows little. RPBE has no dispersion, so it binds large fragments too weakly, to the slab and to each other. A star marks what is adsorbed. Energies are electronic, with no zero-point energy unless they say so. PET-MAD ran with D3 dispersion. The slab is Ni42Si48, with its lowest 51 atoms held, in a cell of 1.16 nm² by 27.5 Å, with a dipole correction. Its k-mesh is 2×2 shifted for structures and 3×3 shifted for energies, which are extrapolated from a Gaussian smearing of 0.2 eV. Each energy had a search for lower electronic states. rev-vdW-DF2's also tested for a magnet, and the other methods have spin only where it found one. In a bond or a structure the slab's atoms are marked (s) and the layer's (l), and z is from the slab's highest atom under the layer alone. Atoms count as bonded within 1.22 times the sum of their covalent radii plus 0.1 Å, and hollows of different stacking aren't told apart. Wavenumbers are with the slab held still, so by the reduced mass the stretch of a bond to one of its atoms is too low, by up to about half where that atom is much the lighter. The layer is held still too, so the stretch of a heavy atom's bond to one of its light atoms can be several times too low. The layer's copies are spectators, and whatever the equation names is added to them. Every structure has that same count, which stay whole on the slab but are arranged anew, and its energy is taken against the layer alone, as its own search arranged it, which needn't be the lowest way. What is added can squeeze the spectators into the rest of a small cell, which can cost more than on a wide face at this coverage. Only a metal atom that is added, bare or in a complex, may bond to spectators, and not if one of its ligands is their like. Any other bond to one counts as another species, and so as another step. Whether such a layer would form, or last at a process's temperature, isn't tested here. Each reactant and product is at its lowest found, in a cell of its own with the whole layer. But Ni(CO)4* was sought by landing the free molecule, so a lower form may lie behind a barrier. A path may pass through such a form, and the values still count from the given one.", "the_layer_alone_in_rev-vdW-DF2": {"copies_by_their_bonds": {"N to 1 Si": 3}}, "search": "The learned potential PET-MAD began 18 scans and 40 guesses with the bonds half made, tried tops in 64 further arrangements of the spectators, and refined the lowest. DFT tried 3 of its lowest paths, and a lower one may exist. Moves between sites, of the spectators too, are taken to be faster than the step.", "known_errors": ["Against 15 barriers of small molecules on Ru, Rh, Ir and NiAl, derived from measurements (three are those of functionals that match molecular beams, one of them RPBE), the mean absolute error was 0.41 eV (46% of the mean size) in rev-vdW-DF2, 0.50 (55%) in r²SCAN+rVV10, 0.35 (39%) in optB88-vdW and 0.16 (18%) in RPBE. On average rev-vdW-DF2 put the 7 from the gas 0.56 eV (77%) too low, the 5 splittings on the surface 0.29 eV (31%) too low and the 3 recombinations 0.28 eV (22%) too high. In rev-vdW-DF2, 29 differences between them of over 0.2 eV (0.87 on average) were 58% off, and 86% had the right sign. So rev-vdW-DF2 missed our pass mark (0.2 eV and 25%, with differences under 50% off and 85% right in sign). RPBE met it. Trends between faces are barely tested. No measured case had a halogen, a precursor or a large ligand, or was on Mo or a silicide.", "In all 26 whole reactions that were checked against tabulated enthalpies (of metal halides, carbonyls and RuO₄), all four methods put the way from the gaseous precursor to the film too far uphill, by a mean 1.6 to 1.9 eV a molecule (47% to 57% of the mean size). Their spread doesn't show this error, and how it's shared among the steps is unknown.", "That check is of clean faces. Among spectators only two values were checked, water's binding among O on Ru and CO's barrier to burning among O on Rh (with 0.44 of a layer, against the measured 0.5), and the mean absolute error was 0.18 eV (20% of the mean size) in rev-vdW-DF2, 0.33 (37%) in r²SCAN+rVV10, 0.18 (21%) in optB88-vdW and 0.27 (30%) in RPBE. These are too few for a pass.", "A lower arrangement may exist. A fragment that is no step's reactant has seldom had such a start.", "Of 161 random states and tops on covered faces, a search twice as long from another seed found one lower by over 0.1 eV for 29 (18%), by 1.12 eV at most, and only a higher one for 25. It found one for 1 of the 2 that had none.", "In 14 random cases with no spin in the narrower cells, VASP's r²SCAN+rVV10 gave the saddles' heights over their two ends within 0.008 eV of this program's on average (1.0% of their mean size), and 0.04 eV at worst."], "outcome": "The top is a saddle that was converged on DFT's forces, with a negative curvature along its mode. DFT relaxations from its two sides gave the structures before and after it. Those could stop at 0.05 eV/Å, so either may be a shelf and no true minimum.", "top_above_the_reactants_eV": {"covered": {"rev-vdW-DF2": 0.28, "r²SCAN+rVV10": 0.11, "optB88-vdW": 0.4, "RPBE": 1.88, "range": "1.77 eV, 265% of their mean size (0.29 eV without RPBE)"}, "clean": {"rev-vdW-DF2": 0.22, "r²SCAN+rVV10": 0.21, "optB88-vdW": 0.26, "RPBE": 0.2}}, "top_above_the_free_molecule_eV": {"covered": {"rev-vdW-DF2": -0.04, "r²SCAN+rVV10": -0.27, "optB88-vdW": -0.07, "RPBE": 2.1, "range": "2.37 eV, 382% of their mean size (0.23 eV without RPBE)", "signs": "differ, but only by RPBE's"}, "clean": {"rev-vdW-DF2": -0.93, "r²SCAN+rVV10": -1.26, "optB88-vdW": -0.82, "RPBE": 0.71}}, "rise_of_the_top_from_the_clean_face_eV": {"rev-vdW-DF2": 0.89, "r²SCAN+rVV10": 0.99, "optB88-vdW": 0.75, "RPBE": 1.4, "range": "0.65 eV, 65% of their mean size (0.24 eV without RPBE)", "signs": "agree"}, "rates": {"about": "By transition-state theory, at kT/h over the highest in free energy of the top and the two sides, with no tunnelling, diffusion or count of equivalent paths. Where two fragments meet, a constant is per site, and is to be multiplied by both coverages. The adsorbate's atoms vibrate harmonically on a rigid slab, with imaginary modes and those under 50 cm⁻¹ raised to that, which understates the entropy of what is loosely bound. They leave out the layer's own vibrations and the entropy of its arrangements. The products apart have no energy here, so no rise to them is counted.", "°C": [200, 300, 400], "forward": {"rev-vdW-DF2_zero_point_change_to_the_top_eV": -0.03, "rev-vdW-DF2_prefactor_over_the_top_at_300_°C_per_s": "8.9e+09", "log10_rate_constant_per_s": {"rev-vdW-DF2": [7.3, 7.7, 8.0], "r²SCAN+rVV10": [9.1, 9.2, 9.2], "optB88-vdW": [6.0, 6.6, 7.1], "RPBE": [-9.8, -6.4, -4.0], "range": [18.9, 15.6, 13.2], "range_without_RPBE": [3.1, 2.6, 2.1]}}, "from_the_gas": {"about": "Of an ideal gas that is trapped at every collision, and then either leaves or takes this step, on 15 sites a nm². It assumes a free way to where the path begins, which may be a ready hole in the layer, so the real chance may be orders of magnitude lower.", "collisions_per_site_and_s_at_10_Pa": [6200.0, 5600.0, 5200.0], "log10_chance_per_collision_if_the_way_in_is_free": {"rev-vdW-DF2": [-6.0, -5.9, -5.9], "r²SCAN+rVV10": [-3.5, -3.9, -4.2], "optB88-vdW": [-5.6, -5.6, -5.6], "RPBE": [-28.7, -24.7, -21.9], "range": [25.2, 20.8, 17.7], "range_without_RPBE": [2.5, 2.0, 1.7]}}}, "in_rev-vdW-DF2": {"apart": {"Ni(CO)4*": "it lies clear of the slab"}, "along_the_path": {"before": {"eV_against_the_top_on_the_structures_mesh": -0.12, "parting_Ni1–C4_Å": 2.0, "bonded": "Ni to 1 Ni and 2 Si; C to 2 Si; O to 1 Si; C to 1 Ni"}, "top": {"eV_against_the_top_on_the_structures_mesh": 0.0, "parting_Ni1–C4_Å": 2.64, "bonded": "Ni to 2 Si; C to 2 Si; O to 1 Si; C to 1 Ni"}, "after": {"eV_against_the_top_on_the_structures_mesh": -0.23, "parting_Ni1–C4_Å": 3.42, "bonded": "Ni to 2 Si; C to 2 Si; O to 1 Si; C to 1 Ni"}}, "at_the_top": {"bonds_to_the_slab_Å": {"Ni1–Si(s)": [2.5, 2.8], "C2–Si(s)": [1.84, 1.9], "O3–Si(s)": [1.75], "C4–Ni(s)": [1.8]}, "own_bonds_Å": {"Ni1–C2": 2.07, "C2–O3": 1.41, "C4–O5": 1.16, "Ni1–C6": 1.75, "C6–O7": 1.16, "Ni1–C8": 1.78, "C8–O9": 1.15}, "bader_charge_e": -2.62, "bader_charges_e": {"Ni1": 0.42, "C2": -1.04, "O3": -1.28, "C4": 0.86, "O5": -1.13, "C6": 0.83, "O7": -1.13, "C8": 0.97, "O9": -1.11}, "work_function_eV": {"the_layer_alone": 3.89, "with_it": 4.16}, "wavenumbers_cm-1": "51i 44 57 70 74 91 104 117 127 232 297 327 339 377 393 400 407 451 464 490 527 563 673 922 1926 1933 2015", "to_the_nearest_spectators_Å": ["O7–H(l) 2.45", "O3–H(l) 2.56", "O5–H(l) 2.75"], "structure_Å": "Ni1 0.00 0.00 1.77; C2 -1.35 -1.13 0.67; O3 -2.36 -2.00 1.13; C4 2.36 -1.17 1.73; O5 2.81 -1.37 2.78; C6 0.04 1.69 2.23; O7 -0.17 2.75 2.66; C8 -0.38 -0.95 3.23; O9 -0.79 -1.55 4.13; Si(s) -1.76 0.41 -0.37; Si(s) 1.18 1.20 -0.08; Si(s) -0.09 -1.83 -0.47; Si(s) -2.96 -2.91 -0.24; Ni(s) 2.05 -1.02 -0.04; H(l) 1.94 3.88 3.18; H(l) -2.08 -4.03 2.67; H(l) 5.20 0.00 2.86"}}, "notes": ["Ni(CO)4* is bound differently on the clean face (Ni to 1 Ni and 2 Si; C to 1 Ni; C to 1 Ni and 2 Si; O to 1 Si), so the two faces' values are of unlike states.", "On the clean face, the Ni–C distance is already 2.46 Å in the minimum before the saddle, which is past what counts as a bond.", "In RPBE the reactant lies above the free molecule at this structure, so barriers and rates from that state mean little there."], "doubts": ["The barrier to getting through the layer from the gas has no estimate here, and may be what limits this step.", "Some of these results are doubtful; see the notes after them."], "notes_on_the_results": {"doubts": ["In rev-vdW-DF2 2 of 5 starts of Ni(CO)4* on the clean face didn't stay as they were. The lowest of those became Ni(CO)3* + CO*, 0.41 eV below the given state, which may be short-lived."]}, "run_times": ["a search for a fragment's layers with the learned potential PET-MAD (162 atoms): 6,460 s on 16 vCPUs (AMD EPYC).", "anneals by molecular dynamics, and relaxations with a learned potential, and not DFT (117 atoms): 95 s on one shared H100.", "relaxations with a learned potential, and not DFT (117 atoms): 3 s on one shared H100.", "rev-vdW-DF2 relaxation of a slab in our DFT code, 5 runs (117 atoms): 111 to 395 s each on 16 vCPUs (AMD EPYC).", "rev-vdW-DF2 single point on a slab in our DFT code, with a search for lower electronic states, 4 runs (117 to 126 atoms): 119 to 597 s each on 16 vCPUs (AMD EPYC, Intel Xeon).", "a search for a fragment's poses with the learned potential PET-MAD (99 atoms): 2,211 s on 16 vCPUs (Intel Xeon).", "a search for a step's saddles with the learned potential PET-MAD, 2 runs (99 to 126 atoms): 1,920 to 3,491 s each on 16 vCPUs (AMD EPYC, Intel Xeon).", "a search for a fragment's poses among spectators with the learned potential PET-MAD (126 atoms): 1,387 s on 16 vCPUs (AMD EPYC).", "rev-vdW-DF2 search for a saddle and its ends in our DFT code, with the learned potential PET-MAD choosing the steps (126 atoms): 3,755 s on 16 vCPUs (Intel Xeon).", "r²SCAN+rVV10 single point on a slab in our DFT code, with a search for lower electronic states, 2 runs (117 to 126 atoms): 160 to 421 s each on 16 vCPUs (AMD EPYC, Intel Xeon).", "optB88-vdW single point on a slab in our DFT code, with a search for lower electronic states, 2 runs (117 to 126 atoms): 54 to 67 s each on 16 vCPUs (AMD EPYC, Intel Xeon).", "RPBE single point on a slab in our DFT code, with a search for lower electronic states, 2 runs (117 to 126 atoms): 42 to 51 s each on 16 vCPUs (AMD EPYC).", "rev-vdW-DF2 force constants of an adsorbate by finite differences in our DFT code, 2 runs (126 atoms): 476 to 528 s each on 16 vCPUs (AMD EPYC)."]}